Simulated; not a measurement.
{"formula": "U2(C2O4)F6·2H2O", "space_group": "C2/c", "property": "band gap", "method": {"name": "HSE06, without phonons or spin–orbit coupling", "program": "dft", "known_error": "We have no test on such magnets, and in our tests on four magnetic dioxides of actinides HSE06 missed the measured gap by 0.3 eV on average."}, "notes": ["Spin–orbit coupling, which is left out, splits a partly filled f shell, and may change this gap markedly.", "Coordinates of k are in the reciprocal axes of the conventional cell.", "The remaining notes are on the crystal's structure and ground state.", "The ground state's moments on uranium are the spins alone, without the orbital moments that spin–orbit coupling brings. The real moments on uranium, and their order, may be quite different, or they may vanish.", "r²SCAN+U can choose the wrong magnetic order, or give one to a crystal that really has none."], "caution": "The crystal's structure or ground state is in some doubt; see the notes after the results.", "values": {"band_gap_eV": 3.48, "gap_type": "direct", "valence_top_at": "zone-boundary point k = (1, 0, 0)", "conduction_bottom_at": "zone-boundary point k = (1, 0, 0)", "least_direct_gap_eV": 3.48, "band_gap_with_spin_orbit_eV": null, "sizes_of_the_largest_moments_within_atomic_spheres_μB": {"U": 1.71}}, "structure": {"cell": {"a": 17.409, "b": 6.053, "c": 8.625, "beta": 96.3}, "sites": [["U", "8f", 0.173, 0.1159, 0.1285], ["H", "8f", 0.0862, 0.4492, 0.6907], ["H", "8f", 0.1343, 0.4784, 0.3448], ["C", "8f", 0.0038, 0.114, 0.5401], ["O", "8f", 0.0522, 0.2419, 0.9826], ["O", "8f", 0.0666, 0.152, 0.6233], ["O", "8f", 0.1085, 0.4217, 0.2467], ["F", "8f", 0.1557, 0.0473, 0.39], ["F", "8f", 0.2023, 0.4079, 0.9805], ["F", "8f", 0.2327, 0.205, 0.7092]], "relaxed_in": "r²SCAN+U (U = 1 eV on uranium)", "starting_structure": "a measured one from the Crystallography Open Database"}, "ground_state": {"method": "r²SCAN+U", "program": "dft", "energy_above_hull_meV_per_atom": 4, "band_gap_eV": 1.93, "band_gap_with_spin_orbit_eV": 1.76, "magnetic_order": "antiferromagnetic", "kind_of_order_is_decided_in_this_method": false}, "notes_on_the_results": {"notes": ["HSE06 with spin–orbit coupling isn't set up here for magnets. The change that the coupling makes in r²SCAN+U would leave a gap of 3.30 eV, but what it does to this partly filled shell there needn't hold in HSE06.", "The remaining notes are on the crystal's structure and ground state.", "The magnetic order is undecided, since the lowest states are too close to rank with confidence.", "The gap depends on the order: in r²SCAN+U and on the same k-points, another state, with a net moment of 1.0 μB per formula unit, has a gap that is 0.14 eV narrower."]}, "run_times": {"this_property": ["HSE06 single point with band energies, 2 runs (40 atoms, 16 k-points, bands at 5 k-points, spin-polarised): 12 to 13 min each on 16 vCPUs (AMD EPYC).", "PBEsol+U single point, 2 runs (40 atoms, 6 k-points, spin-polarised): 24 to 50 s each on 4 vCPUs (AMD EPYC).", "PBEsol+U search for the lowest filling of the orbitals (40 atoms, 6 k-points, spin-polarised, light settings): 2.6 min on 4 vCPUs (AMD EPYC).", "Together these used 6.9 vCPU-hours."]}}